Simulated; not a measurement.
{"formula": "NiV2O6", "space_group": "P4_2/mnm", "property": "relaxed structure and formation energy", "method": {"name": "r²SCAN+U (U = 2.4 eV on Ni and 1 eV on V)", "program": "dft", "known_error": "On oxides and halides with a U in our tests, it missed measured formation enthalpies by 0.03 eV per atom and volumes by 1% on average. Its competing phases and elements may have used any of our builds. Put on one zero, their energies agreed within 0.13 meV per atom in nine of ten, but about one magnetic run in fifty ended in another state."}, "notes": ["A learned potential took the relaxation's first steps, and DFT finished it. No distortion of lower symmetry was looked for, except any that an order of spins or orbitals brings, so the crystal may be unstable against one.", "The hull is built from a list of measured and predicted phases of these elements, in the same method. Most of those were relaxed by a learned potential and then loosely by DFT, which in a few left the potential's cell as it was.", "The energies of the metals with a U, and of O₂, F₂ and Cl₂, each have a shift that is fitted to measured formation enthalpies.", "A label such as O1 counts that element's sites, in the structure's order.", "The formation energy is relative to Ni's fitted energy, V's fitted energy and O₂'s fitted energy.", "Its gap is called direct or indirect in the zone of the magnetic cell, which is twice as large as the crystal's primitive cell and folds its bands.", "In our tests on oxides of divalent Mn or Ni, the gap in r²SCAN with a U was mostly too narrow, by up to 1.8 eV.", "r²SCAN+U can choose the wrong magnetic order, or give one to a crystal that really has none."], "structure": {"cell": {"a": 4.558, "c": 8.483}, "sites": [["Ni", "2a", 0, 0, 0], ["V", "4e", 0, 0, 0.3286], ["O", "4f", 0.315, 0.315, 0], ["O", "8j", 0.2956, 0.2956, 0.3191]], "relaxed_in": "r²SCAN+U (U = 2.4 eV on Ni and 1 eV on V)", "before_relaxation": {"source": "a calculated one from the Open Quantum Materials Database", "space_group": "P4_2/mnm", "cell": {"a": 4.551, "c": 8.532}, "sites": [["Ni", "2a", 0, 0, 0], ["V", "4e", 0, 0, 0.3302], ["O", "4f", 0.3125, 0.3125, 0], ["O", "8j", 0.2959, 0.2959, 0.3215]]}}, "values": {"formation_energy_eV_per_atom": -2.013, "energy_above_hull_meV_per_atom": 95, "band_gap_eV": 0.83, "gap_is_direct": true, "least_direct_gap_eV": 0.83, "density_g_per_cm3": 4.83, "volume_Å3_per_atom": 9.79, "magnetic_order": "antiferromagnetic", "kind_of_order_is_decided_in_this_method": true, "net_moment_μB_per_formula_unit": 0.0, "dimensions_of_bonding": 3, "is_polar": false, "nearest_neighbours_Å": {"V–O": 1.82, "Ni–O": 2.02}, "neighbours": {"Ni": "6 O (4 at 2.02 and 2 at 2.03 Å) [NiO₆ octahedron, angles 81 to 99°]", "V": "6 O (2 at 1.82, 2 at 1.88 and 2 at 1.91 Å) [VO₆ octahedron, angles 79 to 94°]", "O1": "2 V at 1.88 Å and 1 Ni at 2.03 Å", "O2": "2 V at 1.82 and 1.91 Å and 1 Ni at 2.02 Å"}, "shortest_distances_of_other_pairs_Å": {"Ni–V": 2.79, "V–V": 2.91}, "lowest_mixture_of_other_formulas": [{"formula": "Ni2V2O7", "space_group": "P2_1/c", "share_of_atoms": 0.611, "formation_energy_eV_per_atom": -1.987, "structure_is_from": "the Materials Project"}, {"formula": "V2O5", "space_group": "P4/n", "share_of_atoms": 0.389, "formation_energy_eV_per_atom": -2.296, "structure_is_from": "our own calculations"}], "energy_above_that_mixture_meV_per_atom": 95}, "measured": ["Measured on V2NiO6 (P-1): volume 10.88 Å³/atom (diffraction)."], "notes_on_the_results": {"notes": ["Through its 6 O, Ni shares edges with 2 V, and corners with 8 V. Through its 6 O, V shares edges with 1 Ni and 1 V, and corners with 4 Ni and 4 V (V–O–V 139°).", "Another structure of this formula, a measured one (COD 2002496) in space group P-1, lies 94 meV per atom below the crystal. That structure has a formation energy of −2.107 eV per atom and 10.9 Å³ per atom, and is listed with 27 atoms in its primitive cell. On its own mesh of k-points, that structure's gap is 2.2 eV in r²SCAN+U (a full calculation may find another magnetic order, and a gap that differs by about 1 eV).", "The V₂O₅ in the mixture lies 11 meV per atom below a measured form, which is in space group Pmmn (COD 2020756).", "The relaxed crystal is itself among the listed phases, one built by analogy with a form of NiTa₂O₆.", "Occupations of the d shells' natural orbitals, out of 1 for each spin, with U = 2.4 eV on Ni and 1 eV on V: Ni, majority 0.99 × 3, 0.98, 0.97 and minority 0.99, 0.98 × 2, 0.17, 0.15; V, majority 0.38, 0.36, 0.28 × 2, 0.25 and minority 0.38, 0.36, 0.29, 0.28, 0.23."]}, "run_times": {"relaxation_and_ground_state": ["The learned potential PET-OMat, first guess at the structure, which DFT may not use (18 atoms): 8 s on 4 vCPUs (Intel Xeon).", "r²SCAN+U single point, 6 runs: from 9 s (18 atoms, 75 k-points, spin-polarised) to 40 s (36 atoms, 32 k-points, spin-polarised, light settings) on 4 vCPUs (AMD EPYC), summing to 2.0 min.", "r²SCAN+U single point, 5 runs (spin-polarised): from 7 s (18 atoms, 256 k-points) to 27 s (36 atoms, 96 k-points) on 16 vCPUs (AMD EPYC), summing to 78 s.", "r²SCAN+U relaxation (18 atoms, 100 k-points, spin-polarised, 7 steps): 15 s on 16 vCPUs (AMD EPYC).", "r²SCAN+U single point with band energies, 2 runs (36 atoms, 96 k-points, spin-polarised): 41 s (bands at 4 k-points) and 95 s (bands at 102 k-points) on 16 vCPUs (AMD EPYC).", "Together these used 69 vCPU-minutes."]}}